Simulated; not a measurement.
{"formula": "BaSr2Y6O12", "space_group": "P-6", "property": "orbital make-up of the electronic states", "method": {"name": "r²SCAN, with Löwdin's projections of the states", "program": "our DFT code", "known_error": "In our tests on 61 crystals, our DFT code and VASP agreed within 0.05 eV on a centre and 1 point on a share nine times in ten, but another choice of orbitals often changes a share by 10 to 60% of itself, and typically moves a centre by 0.1 eV, or by 0.3 for an early metal's d and 0.7 for a metal's p."}, "notes": ["Our DFT code projects the states on free atoms' orbitals, made orthogonal by Löwdin's method, and our own script averages over energy, so counts and shares are approximate.", "A shell's centre is the mean energy of the middle 80% of its filled states, over all its element's atoms, and its marks are the means around their 10% and 90% points. Its count includes its share of the bonds, so a formally empty shell has one too.", "What a shell has below the lowest energy that is counted, as in the 2s bands of N, O and F, is left out, so its count can be short.", "Energies are from the valence-band top, and states are counted down to −12 eV, or −17 for Ba 5p. A shell may have gaps between its marks, so its centre is a mean and needn't be a level. Weight in a distant band can pull a mark far out, and the centre too.", "The shares of the highest filled and the lowest empty state are means over any states that are degenerate with them. Those within 0.3 eV can differ, since a flatter band nearby can outweigh that state.", "The rest of the states lies in shells that aren't named, such as most elements' outer s, or in no orbital, as between the atoms. Most metals' empty p shells aren't projected on, so their neighbours' counts and shares take in part of that weight.", "The empty d shells of Ba and Sr are projected on for the shares, and not for the counts.", "The d shells of Ba, Sr and Y are wide enough to take in part of the neighbours' states, so their weight in the filled states can be too high.", "These states are calculated without spin–orbit coupling, which would split Ba 5p.", "The remaining notes are on the crystal's structure and ground state.", "The gap in r²SCAN is typically 20 to 30% too narrow, by our tests."], "structure": {"cell": {"a": 10.29, "c": 3.437}, "sites": [["Ba", "1a", 0, 0, 0], ["Sr", "1c", "1/3", "2/3", 0], ["Sr", "1f", "2/3", "1/3", 0.5], ["Y", "3j", 0.3481, 0.0016, 0], ["Y", "3k", 0.0022, 0.6552, 0.5], ["O", "3j", 0.1153, 0.806, 0], ["O", "3j", 0.5219, 0.3932, 0], ["O", "3k", 0.1232, 0.5197, 0.5], ["O", "3k", 0.2798, 0.1011, 0.5]], "relaxed_in": "r²SCAN", "starting_structure": "a calculated one from the Materials Project"}, "values": {"filled_shells": {"Ba 5p": {"electrons_per_atom": 5.9, "centre_eV": -11.34, "lower_mark_eV": -12.3, "upper_mark_eV": -11.0}, "Y 4d": {"electrons_per_atom": 1.2, "centre_eV": -1.86, "lower_mark_eV": -2.6, "upper_mark_eV": -0.9}, "O 2p": {"electrons_per_atom": 5.1, "centre_eV": -1.26, "lower_mark_eV": -2.3, "upper_mark_eV": -0.3}}, "shares_within_0.3_eV_of_the_valence_band_top_percent": {"O 2p": 94, "Y 4d": 2, "Sr 4d": 1, "the rest": 3}, "shares_within_0.3_eV_of_the_conduction_band_bottom_percent": {"Ba 5d": 73, "Y 4d": 9, "O 2p": 4, "Sr 4d": 2, "the rest": 11}, "shares_of_the_highest_filled_state_percent": {"O 2p": 96, "Sr 4d": 1, "Y 4d": 1, "the rest": 3}, "shares_of_the_lowest_empty_state_percent": {"Ba 5d": 68, "Y 4d": 11, "O 2p": 4, "Sr 4d": 4, "the rest": 12}}, "ground_state": {"method": "r²SCAN", "program": "our DFT code", "energy_above_hull_meV_per_atom": 16, "magnetic_order": "none"}, "notes_on_the_results": {"notes": ["The highest energy at which Ba 5p holds most of the states is −10.74 eV, and the next band begins 7.80 eV above that."]}, "run_times": {"this_property": ["Our DFT code, r²SCAN single point with density of states, 2 runs (21 atoms, 63 k-points, 784-point k-mesh for the density of states): 46 to 50 s each on 16 vCPUs (AMD EPYC).", "Of these, the runs added for the analysis of the shells (methods run: r²SCAN) used 12 vCPU-minutes.", "Of these, the runs added for the analysis of the band edges (methods run: r²SCAN) used 13 vCPU-minutes.", "A calculation may also rest on runs that weren't added for it."]}}